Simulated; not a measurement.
{"formula": "Y5In3", "space_group": "P6_3/mcm", "property": "surface energy and work function", "of": {"face": "(1 0 -1 1)", "termination": "Y, with In at 0.81 Å beneath it as cut"}, "method": {"name": "r²SCAN on a slab", "program": "dft", "known_error": "In our r²SCAN tests, work functions were 0.2 eV too low on average and up to 0.7 (37 faces of 16 crystals), and five elements' mean surface energies within 21% of measurement; compounds' are untested."}, "notes": ["The surface stress is rough: in our test on one face of a metal, it went from 0.8 to 1.9 N/m with the mesh and the thickness.", "The cut isn't flat, but goes round some atoms.", "The cut breaks 19.4 Y–Y (3.31 to 3.96 Å) and 17.2 Y–In (3.16 to 3.62 Å) bonds per nm², for the two new faces together.", "The slab is bare and stoichiometric. A learned potential (PET-OMat) chose its cut and starting positions, from which r²SCAN relaxed it, with its middle held. A reconstruction may have been missed, and no other thickness was tried."], "values": {"surface_energy_J_per_m2": 1.13, "work_function_eV": 3.11, "tensile_surface_stress_averaged_over_directions_N_per_m": 0.2, "outer_atoms_move_out_from_slab_middle_A": {"Y": -0.52}}, "structure": {"cell": {"a": 9.057, "c": 6.628}, "sites": [["Y", "4d", "1/3", "2/3", 0], ["Y", "6g", 0.2401, 0, 0.25], ["In", "6g", 0.5996, 0, 0.25]], "relaxed_in": "r²SCAN", "starting_structure": "a calculated one from the Open Quantum Materials Database", "slab": {"atoms": 48, "thickness_A": 15.2, "surface_cell": {"a": 9.06, "b": 11.22, "gamma": 66.2}}}, "ground_state": {"method": "r²SCAN", "program": "dft", "energy_above_hull_meV_per_atom": 21, "magnetic_order": "none"}, "notes_on_the_results": {"notes": ["The remaining notes are on the crystal's structure and ground state.", "Another structure of this formula, one built by analogy in space group I4/mcm, lies 18 meV per atom below the crystal."]}, "run_times": {"this_property": ["The learned potential PET-OMat, first guess at the structure, which DFT may not use (16 atoms): 8 s on 4 vCPUs (AMD EPYC).", "The learned potential PET-OMat, screening and relaxations of candidate slabs, 4 runs (at most 112 atoms): from 1.7 min (1 face) to 5.5 min (12 faces) on 16 vCPUs (AMD EPYC), summing to 11 min.", "r²SCAN relaxation in a fixed cell, 4 runs (cell with vacuum, 5 steps): from 35 s (32 atoms, 16 k-points) to 1.8 min (48 atoms, 16 k-points) on 16 vCPUs (AMD EPYC), summing to 5.0 min.", "r²SCAN single point, 8 runs: from 11 s (16 atoms, 360 k-points) to 1.8 min (48 atoms, 30 k-points, cell with vacuum) on 16 vCPUs (AMD EPYC), summing to 7.2 min.", "Together these used 6.2 vCPU-hours.", "These runs were for 4 cuts of its faces together."]}}